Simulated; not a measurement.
{"property": "capture of carriers at a defect's level", "host": "silicon", "formula": "Si", "space_group": "Fd-3m", "defect": "Be on a site of Si", "symbol": "Be_Si", "level": "(-1/-2)", "series": ["Capture at the levels of Be_Si in silicon", "Capture at the (-1/-2) level of Be_Si in silicon, alone and with a neighbouring defect", "Capture at the (-1/-2) level of defects on a site of Si in silicon", "Capture at the (-1/-2) level of Be on a group-IV site, in several hosts"], "method": "Every value is calculated by DFT, and not measured, in our plane-wave PAW DFT code. Each is under its method's name: the screened hybrid HSE06; DD-r²SCAN, which is r²SCAN with a share of 1/ε∞ = 0.089 of unscreened exact exchange; the middle-range hybrid HISS; or plain r²SCAN, whose gap is too narrow. The cell has 216 sites, on r²SCAN's lattice, with a shifted 2×2×2 k-mesh and smooth cutoffs centred on 300 eV (HSE06, DD-r²SCAN, HISS and r²SCAN). Each charge's start came from a search of many sites, shapes and spins in r²SCAN and HSE06. HSE06 relaxed those starts. To find two states that a downhill path joins, one charge's structure is then given the other charge and relaxed. Each method relaxed both states at those spins, and followed each along the line through the minima, with closed shells kept unpolarised. Lower electronic states were searched for at both minima's structures, and not at the other points. The points take a looser SCF tolerance than the default, which moved a test's energy by under 0.2 meV. Where the carrier leaves its orbital on the defect, the difference of the two curves is extended as a straight line. Levels have Kumagai and Oba's correction (Phys. Rev. B 89, 195205), and count from that method's own band edges. Cross-sections follow Alkauskas, Yan and Van de Walle (Phys. Rev. B 90, 075202), on each method's anharmonic curves. All take HSE06's electron–phonon coupling with the bands within 26 meV of the edge, uncorrected for the cell's charge, and a point charge's Sommerfeld factor at HSE06's harmonic mean mass. That analysis is by our own code. There is no spin–orbit coupling, dispersion term, vibrational entropy or narrowing of the gap by vibrations.", "lab_check": {"result": "This kind missed most of the marks that were set before it was compared with measurements. Only its levels passed. The figures are HSE06's, mostly for Si, Ge and GaN, and no gate oxide or silicon nitride was checked.", "levels": "Passed in HSE06 and DD-r²SCAN, and missed in the other two. 55 of 57 were found, and missed by 0.13 eV on average (10% of the gap), and by up to 0.67. DD-r²SCAN's missed by 0.13, HISS's by 0.18 and r²SCAN's by 0.28. Differences within a host missed by 0.14 eV, which is 90% of their mean size, though those over 0.2 eV had the right sign in 93% of pairs. The only three in oxides (Ga₂O₃ and ZnO) were all about 0.4 eV too shallow (34 to 71% of their depth). HSE06's gaps of GaN and AlN are 8% too narrow, and the other hybrids' 5 to 16% too wide. Oxides' gaps may be further off.", "relaxation_energies": "Missed. 20 were too large by 0.17 eV on average (53% of the measured mean), as an offset and not a factor, and the other hybrids' were larger still. In GaN about 0.07 eV of that comes from how the measured ones are defined. Changes within a host were good to 28%, and those over 0.1 eV had the right sign in 96% of pairs. Ten phonon energies were 37% too low, largely as they leave out the ions beyond the cell.", "light": "Missed. All 16 energies were too low, by 0.45 eV on average (17%; DD-r²SCAN's missed by 12% and HISS's by 11%) and by up to 1.3 in ZnO, though changes over 0.2 eV within a host all had the right sign. Ten widths in GaN were within 11% on average, but their order was unreliable.", "cross_sections": "Missed badly. 30 of 44 got a value. The 16 that release under three times their relaxation energy were off by a median factor of 10, and by up to 10⁵. The other 14 were off by a median factor of about 6,000, and by up to 10¹⁰ or more, nearly all too low, as were all 7 at attractive centres.", "barriers": "Missed. The cross-sections' own had a value for only 11, which missed by 0.02 eV on average, or as much as their size. Of the 16 classical barriers on the curves, 8 were under 0.1 eV, and the rest were 0.12 to 2.3 eV. So a high barrier or a small cross-section here doesn't show that the real capture is slow."}, "known_error": "A random sample, of 69 levels of 25 defects, was repeated in HSE06 in a cell about twice as large, at one k-point. In gaps over 2 eV the levels moved by 0.3% of the gap on average, the relaxation energies by 1.5% of their mean and the barriers by 5% of theirs. In narrower gaps those were 1.3%, 7% and 27%, the last mostly in a few cases. Cross-sections typically moved under twofold, but at worst by over 10⁵ (in Ge). By the later, fuller set of those repeats, about one in nine distances between the minima, and one in seven Huang–Rhys factors, moved by 10% or more. Searching 26 crossings in all coordinates changed their barriers by about 20% of their mean, and lowered 5 by over 0.1 eV. In a small cell, VASP's HSE06 repeated 172 sums of the two relaxation energies to 0.3% of their mean in the wider gaps, and to 0.5% in the narrower. In one more it ended in another electronic state, and was 55% higher. A barrier that rests on an extended curve is rough. Searching 47 defects again, with three times the random moves, found a state that was over 0.1 eV lower at 5 of their 154 stable charges (3%), all in oxides.", "definitions": "Q is the mass-weighted distance along the straight line from the higher charge's minimum (x = 0) to the lower's (x = 1). A charge's relaxation energy is its energy at the other's structure above its own minimum. Its phonon energy is from the cell's curvature along Q about that minimum, and its Huang–Rhys factor counts the phonons in its relaxation. A barrier on the curves is the least classical energy at which the two states meet, with the carrier at its band's edge. Tunnelling or a crossing off the line can make a real activation energy far lower, and a repulsive centre's field adds to it. Marcus's is (released − λ)²/4λ, for the mean relaxation energy λ, where the two are within twofold. A capture is inverted if it releases more than the final charge's relaxation energy. Light's energies are vertical ones, between the level and that band's edge. They're given where they lie in the gap and both charges keep the carrier on the defect, and don't show that it glows. A width is at half height, for a Gaussian. It takes one vibration along the line for all those in the cell, and so is narrower than they would give wherever soft and stiff ones both take part. A cross-section is for direct capture by many phonons alone, into one final structure, and is the coefficient over √(3kT/m), with the density-of-states mass. It leaves out capture through excited or hydrogen-like states, other vibrations, Auger capture and light, so a real one can be far larger. The carrier is taken to be in its band, though many oxides trap holes by themselves. A host's atom between the sites, with an empty site beside it, has sometimes just swung aside by about 1 Å, with its bonds whole. A small v is a vacancy.", "notes_with_values_in_HSE06_unless_they_name_another_method": ["Some of these results are doubtful; see the notes after them."], "band_gap_eV": {"HSE06": 1.14, "DD-r²SCAN": 1.15, "HISS": 1.42, "r²SCAN": 0.77}, "level_above_valence_band_eV": {"HSE06": 0.4, "DD-r²SCAN": 0.43, "HISS": 0.59}, "distance_between_the_minima_u½Å": {"HSE06": 1.06, "DD-r²SCAN": 1.0, "HISS": 1.23}, "longest_move_of_an_atom_Å": {"HSE06": 0.1, "DD-r²SCAN": 0.1, "HISS": 0.13}, "states": [{"charge": -1, "net_spin_μB": 1, "structure_in_HSE06": "One Be lies on a 4-fold site of Si, with 4 Si at 2.20 to 2.37 Å.", "relaxation_is_a_rough_one_from_an_extended_curve_in": "HSE06 and DD-r²SCAN", "relaxation_energy_eV": {"HSE06": 0.12, "DD-r²SCAN": 0.06, "HISS": 0.19}, "phonon_energy_meV": {"HSE06": 28, "DD-r²SCAN": 28, "HISS": 31}, "Huang_Rhys_factor": {"HSE06": 4.3, "DD-r²SCAN": 2.1, "HISS": 6.1}}, {"charge": -2, "net_spin_μB": 0, "structure_in_HSE06": "One Be lies on a 4-fold site of Si, with 4 Si at 2.21 Å.", "relaxation_energy_eV": {"HSE06": 0.16, "DD-r²SCAN": 0.14, "HISS": 0.26}, "phonon_energy_meV": {"HSE06": 36, "DD-r²SCAN": 36, "HISS": 42}, "Huang_Rhys_factor": {"HSE06": 4.3, "DD-r²SCAN": 3.9, "HISS": 6.3}}], "electron_capture": {"reaction": "Be_Si(-1) + e⁻ → Be_Si(-2)", "centre": "repulsive", "energy_released_eV": {"HSE06": 0.74, "DD-r²SCAN": 0.72, "HISS": 0.83}, "barrier_on_the_curves_eV": {"HSE06": 0.36, "DD-r²SCAN": 0.37, "HISS": 0.24}, "Marcus's_barrier_eV": {"HSE06": 0.65, "HISS": 0.41}, "emitted_light_eV": {"HSE06": 0.58, "DD-r²SCAN": 0.58, "HISS": 0.57}, "its_width_at_0_K_eV": {"HSE06": 0.18, "DD-r²SCAN": 0.17, "HISS": 0.24}, "absorbed_light_that_frees_the_carrier_eV": {"HISS": 1.02}, "doubts_on_the_cross_section": "In HSE06 the capture releases over three times its relaxation energy, where one vibration gives far too little, and other routes usually take over.", "direct_multiphonon_cross_section_at_300_K_cm²": {"HSE06": 6.9e-22, "DD-r²SCAN": 4.4e-22, "HISS": 8.5e-21}, "its_range_among_the_hybrids_in_decades": 1.3, "in_HSE06": {"coupling_eV_per_u½Å": 0.0053, "coupling_taken_at": "Be_Si(-1)", "Sommerfeld_factor_at_300_K": 0.034, "coefficient_at_300_K_cm³_per_s": 1.4e-14, "cross_section_cm²": {"150 K": 8e-24, "450 K": 1.1e-20}, "its_activation_energy_near_300_K_eV": 0.18}}, "hole_capture": {"reaction": "Be_Si(-2) + h⁺ → Be_Si(-1)", "centre": "attractive", "energy_released_eV": {"HSE06": 0.4, "DD-r²SCAN": 0.43, "HISS": 0.59}, "barrier_rests_on_an_extended_curve_in": "HSE06, DD-r²SCAN and HISS", "barrier_on_the_curves_eV": {"HSE06": "0.2 to 1.2, by where the extension begins", "DD-r²SCAN": "0.5 to 1.8, by where the extension begins", "HISS": 0.43}, "Marcus's_barrier_eV": {"HSE06": 0.13, "HISS": 0.15}, "emitted_light_eV": {"HISS": 0.4}, "its_width_at_0_K_eV": {"HISS": 0.17}, "absorbed_light_that_frees_the_carrier_eV": {"HSE06": 0.56, "DD-r²SCAN": 0.57, "HISS": 0.85}, "doubts_on_the_cross_section": "An attractive centre often captures much faster through its hydrogen-like states.", "direct_multiphonon_cross_section_at_300_K_cm²": {"HISS": 2.3e-15}, "in_HSE06": {"coupling_eV_per_u½Å": 0.079, "coupling_taken_at": "Be_Si(-1)", "Sommerfeld_factor_at_300_K": 14.0}}, "agreement_between_methods": {"the_level_lies": {"in the gap's lower half": "HSE06, DD-r²SCAN and HISS"}, "the_electron's_capture_is": {"inverted": "HSE06, DD-r²SCAN and HISS"}, "the_hole's_capture_is": {"inverted": "HSE06, DD-r²SCAN and HISS"}, "range_of_λ_among_the_hybrids_as_percent_of_its_mean": 81}, "atoms_in_HSE06": {"orbital_that_takes_the_carrier": "By Löwdin's projections at x = 0.5 and one k-point, which can make like atoms differ, it has 27% on Si4 (mostly p), and 18% on the half of the atoms that is furthest from the defect.", "bonds_and_near_distances_that_change_most_Å_from_-1_to_-2": ["Si4–Be1 2.370 → 2.205", "Si2–Si6 2.379 → 2.358", "Si3–Si7 2.379 → 2.358", "Si5–Si1 2.379 → 2.358", "Si8–Si10 2.375 → 2.355", "Si11–Si9 2.374 → 2.355"], "columns": "atom | place at x = 0, in Å from the defect's middle | move to x = 1, in Å | moments at x = 0 and 1, in μB", "nearest_atoms": ["Be1 | 0.00 0.00 0.00 | -0.06 0.06 0.06 | 0.10 0.00", "Si1 | 1.21 -1.21 1.38 | 0.00 0.00 -0.05 | 0.04 0.00", "Si2 | 1.21 1.38 -1.21 | 0.00 -0.05 0.00 | 0.04 0.00", "Si3 | -1.38 -1.21 -1.21 | 0.05 0.00 0.00 | 0.04 0.00", "Si4 | -1.37 1.37 1.37 | 0.04 -0.04 -0.04 | 0.24 0.00", "Si5 | 2.63 -2.63 0.09 | 0.01 -0.01 0.00 | 0.03 0.00", "Si6 | 2.63 0.09 -2.63 | 0.01 0.00 -0.01 | 0.03 0.00", "Si7 | -0.09 -2.63 -2.63 | 0.00 -0.01 -0.01 | 0.03 0.00", "Si8 | -0.04 2.75 2.75 | -0.05 0.00 0.00 | 0.03 0.00", "Si9 | -2.75 2.75 0.04 | 0.00 0.00 0.05 | 0.03 0.00", "Si10 | -1.41 4.12 4.12 | 0.00 0.01 0.01 | 0.03 0.00", "Si11 | -4.12 4.12 1.41 | -0.01 0.01 0.00 | 0.03 0.00"]}, "curves_in_HSE06": {"columns": "x | Q in u½Å | the cell's energy in eV above its own minimum, of Be_Si(-1) | of Be_Si(-2). Brackets mark a point that the curve leaves out, as one charge's electrons are changing their state there or before it, and a dash one that wasn't obtained.", "points": ["-5.23 | -5.53 | 2.581 | (3.892)", "-3.78 | -3.99 | 1.389 | (2.592)", "-2.43 | -2.57 | 0.589 | 1.482", "-1.15 | -1.22 | 0.136 | 0.651", "0.00 | 0.00 | 0.000 | 0.157", "0.25 | 0.26 | 0.007 | 0.091", "0.50 | 0.53 | 0.027 | 0.041", "0.75 | 0.79 | (0.044) | 0.011", "1.00 | 1.06 | (0.067) | 0.000", "1.91 | 2.02 | (0.210) | 0.164", "2.70 | 2.86 | – | 0.643", "3.42 | 3.61 | – | 1.446", "4.09 | 4.33 | – | 2.654"]}, "host_crystal": {"primitive_cell_Å": ["0.0000 2.7221 -2.7221", "-2.7221 -2.7221 0.0000", "0.0000 2.7221 2.7221"], "supercell_matrix": [[-3, -6, -3], [-3, 0, 3], [-3, 0, -3]], "nearest_image_Å": 16.3, "means_over_directions_in_HSE06": {"optical_permittivity": 11.22, "static_permittivity": 11.2}, "masses_of_one_band_and_valley_in_HSE06": {"electron": {"density_of_states": 0.32, "harmonic_mean": 0.26}, "hole": {"density_of_states": 0.57, "harmonic_mean": 0.22}}}, "notes_on_the_results": {"notes_with_values_in_HSE06_unless_they_name_another_method": ["In HSE06 the range of the hole's barrier includes an extension from a point at which two orbitals seem to mix, which tends to be too high.", "In HSE06 the curves leave out one or more points at or between the minima, from where the energy or slope breaks from their trend, so barriers beyond that are less sure.", "In r²SCAN a carrier spread over the cell on relaxing, so there are no values."]}, "run_times": ["HSE06 relaxation and search for lower electronic states in our DFT code, 3 runs (216 atoms): 27 to 40 s each on one H200.", "HSE06 in our DFT code: both charges' relaxations, the points of both curves, and the searches for lower electronic states (216 atoms): 297 s on one H200.", "HSE06 relaxation of the perfect supercell, and band edges in the primitive cell, in our DFT code (216 atoms): 23 s on one H200.", "HSE06 electron–phonon couplings with the band edges in our DFT code (216 atoms): 209 s on one H200.", "DD-r²SCAN in our DFT code: both charges' relaxations, the points of both curves, and the searches for lower electronic states (216 atoms): 379 s on one H200.", "DD-r²SCAN relaxation of the perfect supercell, and band edges in the primitive cell, in our DFT code (216 atoms): 19 s on one H200.", "HISS in our DFT code: both charges' relaxations, the points of both curves, and the searches for lower electronic states (216 atoms): 298 s on one H200.", "HISS relaxation of the perfect supercell, and band edges in the primitive cell, in our DFT code (216 atoms): 29 s on one H100.", "r²SCAN in our DFT code: both charges' relaxations, the points of both curves, and the searches for lower electronic states (216 atoms): 1,811 s on 32 vCPUs (AMD EPYC).", "r²SCAN relaxation of the perfect supercell, and band edges in the primitive cell, in our DFT code (216 atoms): 36 s on 32 vCPUs (AMD EPYC)."]}